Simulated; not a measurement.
{"formula": "La2YbPdPt2Sn3", "space_group": "Amm2", "property": "plasma frequency and Fermi velocity", "method": {"name": "r²SCAN", "program": "The DFT code and BoltzTraP2 26.3.1", "known_error": "In our tests on 28 metals, its plasma frequencies missed the measured ones by 13% in the median and were mostly too high, most of all in the magnets Fe and FeSn, at 1.7 and 2.6 times the measured."}, "notes": ["BoltzTraP2 interpolated the bands from 8222 irreducible k-points. The sums over the Fermi surface are at 300 K, without spin–orbit coupling. The plasma frequency is Drude's, unscreened. All electrons are taken to have one mean free path λ, which isn't calculated. Correlations that make electrons heavier are left out.", "These are the figures of the magnetic order that is given, and can change much with that order.", "The remaining notes are on the crystal's structure and ground state.", "r²SCAN binds trivalent Yb too weakly, by about 0.6 eV for each Yb atom beyond its usual error, and divalent YbCl₂ by 0.4, in our tests against measurement. It also puts Yb's filled 4f levels too high, which narrows the gap of a compound of divalent Yb or closes it."], "caution": "The crystal's structure or ground state is in some doubt; see the notes after the results.", "values": {"plasma_frequency_eV": 2.0, "rms_fermi_velocity_1e5_m_per_s": 2.02, "resistivity_times_mean_free_path_1e-16_ohm_m2": 35.1, "lowest_plasma_frequency_eV": 1.62, "highest_plasma_frequency_eV": 2.43, "resistivity_times_mean_free_path_along_best_axis_1e-16_ohm_m2": 25.9, "resistivity_times_mean_free_path_along_worst_axis_1e-16_ohm_m2": 47.1}, "structure": {"cell": {"a": 4.17, "b": 13.179, "c": 7.594}, "sites": [["La", "4d", 0, 0.2085, 0], ["Yb", "2a", 0, 0, 0.3783], ["Pd", "2a", 0, 0, 0.7876], ["Pt", "4e", 0.5, 0.1647, 0.2901], ["Sn", "2b", 0.5, 0, 0.0456], ["Sn", "4e", 0.5, 0.1215, 0.6612]], "relaxed_in": "r²SCAN", "starting_structure": "a calculated one from the Open Quantum Materials Database"}, "ground_state": {"method": "r²SCAN", "program": "dft", "energy_above_hull_meV_per_atom": 5, "magnetic_order": "antiferromagnetic", "kind_of_order_is_decided_in_this_method": false}, "notes_on_the_results": {"notes": ["The plasma frequency is 2.43 eV along a, 1.87 along c and 1.62 along b, with a root mean square of 2.00. On their own k-mesh, these sums have 0.87 states per eV and atom at the Fermi level.", "The resistivity times λ is 25.9 × 10⁻¹⁶ Ω m² along a, 39.1 along c and 47.1 along b, with a harmonic mean of 35.1.", "The remaining notes are on the crystal's structure and ground state.", "The magnetic order is undecided, since the lowest states are too close to rank with confidence. DFT often gives a metal weak moments that the real one lacks, so this one's may not be real.", "Spin–orbit coupling takes the ground state's density of states at the Fermi level from 0.69 to 0.90 per eV per atom. So large a change may come from a sharp peak, and is then unreliable.", "Spin–orbit coupling takes the ground state's largest spin moment from 0.29 to 0.20 μB."]}, "run_times": {"this_property": ["r²SCAN single point with band energies, 43 runs (18 atoms, 240 k-points, spin-polarised): from 2.5 min (bands at 165 k-points) to 4.5 min (bands at 358 k-points) on 16 vCPUs, summing to 2.6 h.", "BoltzTraP2, band interpolation and Boltzmann transport, 5 runs (18 atoms): from 5 s (24 bands, 402 irreducible k-points) to 50 s (24 bands, 2,857 irreducible k-points) on 4 vCPUs, summing to 77 s.", "BoltzTraP2, band interpolation and Boltzmann transport (18 atoms, 24 bands, 8,222 irreducible k-points): 3.4 min on 32 vCPUs (AMD EPYC).", "Together these used 43 vCPU-hours."]}}